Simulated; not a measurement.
{"formula": "Ca2MoN3", "space_group": "P-1", "property": "refractive index and optical absorption", "method": {"name": "r²SCAN by independent particles, moved to HSE06's gap, without excitons, local fields, phonons or spin–orbit coupling", "program": "dft", "known_error": "In our tests on 54 crystals with direct gaps over 1.2 eV, it missed the refractive index measured below the gap by 3% on average, while Abbe numbers were about a quarter too high, and absorption near the edge was often only half the measured."}, "notes": ["The onsets share the error of HSE06's gap. In our tests on 150 semiconductors to which it gave 1 to 4 eV, HSE06 missed the measured gap by 0.3 eV on average, and was up to about 1 eV too narrow in ionic ones.", "Coordinates of k are in the reciprocal axes of the conventional cell.", "The remaining notes are on the crystal's structure and ground state.", "The gap in r²SCAN is typically 20 to 30% too narrow, by our tests."], "caution": "Some of these results are doubtful; see the notes after them.", "structure": {"cell": {"a": 5.768, "b": 5.921, "c": 6.493, "alpha": 72.14, "beta": 67.89, "gamma": 63.08}, "sites": [["Ca", "2i", 0.0857, 0.1948, 0.1894], ["Ca", "2i", 0.3467, 0.5578, 0.2895], ["Mo", "2i", 0.3452, 0.0625, 0.6983], ["N", "2i", 0.0759, 0.3751, 0.7604], ["N", "2i", 0.3121, 0.8823, 0.4941], ["N", "2i", 0.4267, 0.8179, 0.9359]], "relaxed_in": "r²SCAN", "starting_structure": "a guess, made by putting other elements into another crystal's structure, and relaxing or resizing it with learned potentials"}, "values": {"refractive_index_at_long_wavelengths": 2.56, "electronic_permittivity": 6.54, "refractive_index_at_589_nm": 2.87, "refractive_index_at_589_nm_by_polarisation": {"at 23° from a": 2.74, "at 51° from b": 2.82, "nearly perpendicular to the ab plane": 3.04}, "birefringence_at_long_wavelengths": 0.29, "birefringence_at_589_nm": 0.292, "abbe_number": null, "onset_of_direct_absorption_at_1_per_μm_eV": 2.04, "onset_above_band_gap_eV": 0.17, "onset_of_direct_absorption_at_10_per_μm_eV": 2.59, "direct_absorption_at_589_nm_per_μm": 1.6, "efficiency_of_an_ideal_solar_cell_0.5_μm_thick_by_direct_absorption_percent": 19.7}, "ground_state": {"method": "r²SCAN", "program": "dft", "energy_above_hull_meV_per_atom": 68, "magnetic_order": "none"}, "notes_on_the_results": {"notes": ["Every transition is moved up by 0.70 eV, which makes the least direct gap 1.96 eV, as in HSE06. The band gap in HSE06 is 1.86 eV, and without phonons nothing is absorbed between the two.", "The transition across r²SCAN's least direct gap, at a point near k = (0.04, −0.31, 0.24), is weak: its Kane energy 2|p|²/m is 0.06 eV, as a mean over polarisations. The first transition at that point whose mean Kane energy is 1 eV or more lies 2.07 eV higher.", "Some polarisation reaches 1 per μm at 1.98 eV, and at 2.24 eV all of them do, a spread of 0.26 eV. The first polarisation lies at 30° from a and the last at 55° from a, 56° apart.", "Up to 9 eV, the mean ε₂, smoothed by 0.1 eV, has peaks of 2.6 at 2.8 eV, 7.4 at 4.3 eV, 7.2 at 5.5 eV and 7.2 at 7.3 eV.", "Light of 589 nm lies above the direct gap, so the index there is the real part of a complex one, which we haven't tested and which can change fast with the wavelength. The mean index rises by 0.2560 from 656 to 486 nm, for an Abbe number of 7.3, which doesn't count, since the crystal absorbs at or near those wavelengths.", "Sunlight (AM1.5G) offers 18.0 mA/cm² above the band gap of 1.86 eV, of which a film 500 nm thick on a mirror, with no reflection at its front, absorbs 13.7 by direct transitions. With only the radiative loss of a perfect absorber with that gap, a film's efficiency would be 19.7%.", "The remaining notes are on the crystal's structure and ground state.", "Learned potentials relaxed some other structures of this formula and put them higher, and DFT didn't calculate them, so one may still be lower."]}, "run_times": {"this_property": ["HSE06 single point with band energies (12 atoms, 100 k-points, bands at 8 k-points): 23 s on 16 vCPUs (AMD EPYC).", "r²SCAN single point with independent-particle optics (12 atoms, 100 k-points, 118 bands, k·p interpolation between the k-points): 72 s on 4 vCPUs (AMD EPYC).", "r²SCAN single point with independent-particle optics (12 atoms, 100 k-points, 1 k-point for the optics, 47 empty bands): 24 s on 4 vCPUs (AMD EPYC).", "Together these used 13 vCPU-minutes."]}}